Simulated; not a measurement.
{"formula": "Fe2Pd9In", "space_group": "P4/mmm", "property": "relaxed structure and formation energy", "method": {"name": "r²SCAN", "program": "dft", "known_error": "On magnetic metals in our tests, it missed measured formation enthalpies by 0.08 eV per atom and volumes by 2% on average. Its competing phases and elements may have used any of our builds. Put on one zero, their energies agreed within 0.13 meV per atom in nine of ten, but about one magnetic run in fifty ended in another state."}, "notes": ["A learned potential took the relaxation's first steps, and DFT finished it. No distortion of lower symmetry was looked for, except any that an order of spins or orbitals brings, so the crystal may be unstable against one.", "The hull is built from a list of measured and predicted phases of these elements, in the same method. Most of those were relaxed by a learned potential and then loosely by DFT, which in a few left the potential's cell as it was.", "In our tests the cohesive energies of 22 transition metals missed by 0.4 eV per atom on average, and a compound carries its elements' errors in proportion.", "The states at the Fermi level are averaged over about 0.1 eV.", "A label such as Pd1 counts that element's sites, in the structure's order.", "Our list of phases has no other structure of this formula, so none was compared.", "r²SCAN puts the magnetic metals Cr, Fe and Co too low in energy beside many of their compounds, so one that has been made can seem unstable, most of all where that element is among its competing phases. In our tests, the formation energies of CoSb, Co₂P, Zr₂Co, HfCo₂, FeGe, FeSi and Cr₃Si lay about 0.1 to 0.2 eV per atom above measured ones, but those of Pt's alloys with Cr or Fe (CrPt₃, FePt, FePt₃ and Fe₃Pt) lay about as far below.", "r²SCAN can give a metal moments that are too large, or that the real one lacks, and can choose the wrong order."], "values": {"formation_energy_eV_per_atom": -0.26, "energy_above_hull_meV_per_atom": 12, "cohesive_energy_eV_per_atom": 4.31, "band_gap_eV": 0.0, "states_at_fermi_level_per_eV_per_atom": 0.53, "unenhanced_sommerfeld_coefficient_mJ_per_K2_per_mol_of_atoms": 1.25, "density_g_per_cm3": 10.99, "volume_Å3_per_atom": 14.91, "magnetic_order": "ferromagnetic", "kind_of_order_is_decided_in_this_method": true, "net_moment_μB_per_formula_unit": 8.91, "dimensions_of_bonding": 3, "is_polar": false, "nearest_neighbours_Å": {"Fe–Pd": 2.69, "Pd–Pd": 2.72, "Pd–In": 2.77}, "neighbours": {"Fe": "12 Pd (4 at 2.69, 4 at 2.74 and 4 at 2.77 Å) [cuboctahedron]", "Pd1": "4 In at 2.77 Å and 8 Pd at 2.85 Å [cuboctahedron]", "Pd2": "8 Pd (4 at 2.72 and 4 at 2.77 Å) and 4 Fe at 2.74 Å [cuboctahedron]", "Pd3": "8 Pd at 2.72 Å and 4 Fe at 2.77 Å [cuboctahedron]", "Pd4": "2 Fe at 2.69 Å, 8 Pd (2 at 2.72, 4 at 2.77 and 2 at 2.85 Å) and 2 In at 2.85 Å [cuboctahedron]", "In": "12 Pd (4 at 2.77 and 8 at 2.85 Å) [cuboctahedron]"}, "shortest_distances_of_other_pairs_Å": {"Fe–Fe": 3.84, "In–In": 3.91, "Fe–In": 3.92}, "lowest_mixture_of_other_formulas": [{"formula": "Fe2Pd7", "space_group": "Fmmm", "share_of_atoms": 0.5, "formation_energy_eV_per_atom": -0.157, "structure_is_by_analogy": true}, {"formula": "Pd3In", "space_group": "I4/mmm", "share_of_atoms": 0.333, "formation_energy_eV_per_atom": -0.503, "structure_is_from": "the Materials Project"}, {"formula": "FePd2", "space_group": "I4/mmm", "share_of_atoms": 0.167, "formation_energy_eV_per_atom": -0.161, "structure_is_from": "Alexandria"}], "energy_above_that_mixture_meV_per_atom": 12}, "structure": {"cell": {"a": 3.911, "c": 11.693}, "sites": [["Fe", "2g", 0, 0, 0.3356], ["Pd", "1c", 0.5, 0.5, 0], ["Pd", "2e", 0, 0.5, 0.5], ["Pd", "2h", 0.5, 0.5, 0.3385], ["Pd", "4i", 0, 0.5, 0.1774], ["In", "1a", 0, 0, 0]], "relaxed_in": "r²SCAN", "before_relaxation": {"source": "a calculated one from the Alexandria database", "space_group": "P4/mmm", "cell": {"a": 3.947, "c": 11.786}, "sites": [["Fe", "2g", 0, 0, 0.3356], ["Pd", "1c", 0.5, 0.5, 0], ["Pd", "2e", 0, 0.5, 0.5], ["Pd", "2h", 0.5, 0.5, 0.3387], ["Pd", "4i", 0, 0.5, 0.1777], ["In", "1a", 0, 0, 0]]}}, "notes_on_the_results": {"notes": ["The formation energy is relative to ferromagnetic bcc Fe, fcc Pd (ferromagnetic in r²SCAN, unlike the real metal; the moments lower that metal by about 10 meV per Pd atom) and tetragonal In."]}, "run_times": {"relaxation_and_ground_state": ["The learned potential PET-OMat, first guess at the structure, which DFT may not use (12 atoms): 9 s on 4 vCPUs (Intel Xeon).", "r²SCAN single point, 5 runs (12 atoms): from 8 s (50 k-points, spin-polarised) to 37 s (256 k-points, spin-polarised, light settings) on 4 vCPUs (AMD EPYC), summing to 2.0 min.", "r²SCAN single point, 14 runs (spin-polarised): from 10 s (12 atoms, 486 k-points) to 74 s (48 atoms, 64 k-points, light settings) on 16 vCPUs, summing to 6.0 min.", "r²SCAN relaxation, 3 runs (12 atoms, spin-polarised): from 22 s (196 k-points, 5 steps) to 27 s (648 k-points, 4 steps) on 16 vCPUs (AMD EPYC), summing to 73 s.", "r²SCAN single point with band energies (12 atoms, 648 k-points, bands at 126 k-points, spin-polarised): 25 s on 16 vCPUs (AMD EPYC).", "Together these used 2.2 vCPU-hours."]}}